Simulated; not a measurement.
{"formula": "Y5Ru", "space_group": "C2/m", "property": "magnetic moments under pressure", "method": {"name": "r²SCAN, from cells of slightly less and more volume with the shape and atoms relaxed, at 0 K", "program": "dft", "known_error": "In our tests of r²SCAN on three strongly magnetic metals, the net moment's fall with pressure was within 12% of the measured one in two of them, but three times too small in YFe₂, and in 29 crystals whose d ln m/d ln V was 1 or more, another meta-GGA found no magnetic order in half, and typically differed by a factor of two in the rest."}, "caution": "The crystal's structure or ground state is in some doubt; see the notes after the results.", "structure": {"cell": {"a": 12.294, "b": 3.56, "c": 8.544, "beta": 111.81}, "sites": [["Y", "2a", 0, 0, 0], ["Y", "4i", 0.3368, 0, 0.216], ["Y", "4i", 0.3702, 0, 0.6262], ["Ru", "2c", 0, 0, 0.5]], "relaxed_in": "r²SCAN", "starting_structure": "a calculated one from the Alexandria database"}, "values": {"log_moment_slope_with_log_volume": 0.5, "hydrostatic_bulk_modulus_GPa": 47.2}, "ground_state": {"method": "r²SCAN", "program": "dft", "energy_above_hull_meV_per_atom": 78, "magnetic_order": "ferrimagnetic", "kind_of_order_is_decided_in_this_method": false}, "notes_on_the_results": {"notes": ["With 2% less and more volume (steps of 0.02 in ln V), and the shape and atoms relaxed, in the same magnetic order, the pressure changes by +0.97 and −0.92 GPa, which is a bulk modulus of 47.2 GPa. Each 1% of volume changes a by 0.35%, b by 0.20% and c by 0.47%, and the angles too.", "The integral of the spin density's size, which is 0.37 μB per atom, changes by −1.12% when squeezed and by +0.88% when stretched, so d ln m/d ln V is 0.50.", "The remaining notes are on the crystal's structure and ground state.", "The magnetic order is undecided, since the lowest states are too close to rank with confidence. DFT often gives a metal weak moments that the real one lacks, so this one's may not be real.", "In its magnetic order, a distortion shifts atoms by up to 0.03 Å, which is averaged out in the structure that is given."]}, "run_times": {"this_property": ["r²SCAN relaxation in a fixed cell, 7 runs (24 atoms, 150 k-points, spin-polarised): from 7.8 min (2 steps) to 19 min (4 steps) on 16 vCPUs (Intel Xeon), summing to 96 min."]}}